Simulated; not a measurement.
{"formula": "Sr2CaSe3", "space_group": "P-3m1", "property": "Seebeck coefficient against doping and temperature", "of": {"carriers": "holes"}, "method": {"name": "Boltzmann equation at a constant relaxation time, on HSE06's bands with spin–orbit coupling, as our own script fitted them to its levels and r²SCAN's", "program": "The DFT code and BoltzTraP2 26.3.1", "known_error": "In our only tests with gaps over 1 eV in r²SCAN, on three oxides and TiCoSb, whose gaps reach 2.2 eV, it fell short of all 14 measured coefficients, typically by a third. Our checks add no k-points between the lines that a note describes, so a value can occasionally be off by several times what they show, above all where many bands cross near an edge, as in a supercell."}, "notes": ["Each mass is that of one parabolic band with as many holes and the same conductivity or Seebeck coefficient.", "The values without an axis are for grains of all orientations side by side.", "While one sign of carrier conducts, the coefficient depends on how the relaxation time changes with energy, and not on its length. The second set of values has scattering in proportion to the density of states, which in doped crystals missed measurements by more, nearly always falling short, and sometimes had the wrong sign.", "The highest power factor is sought among the dopings of 10¹⁷ to 10²¹ per cm³ that give the coefficient the carriers' own sign, and leave the Fermi level within 0.5 eV of the gap.", "Doping only moves the Fermi level in the static crystal's bands, which is crude at 10²¹ per cm³. Phonon drag and polarons are left out, and whether the crystal can be so doped or so heated isn't calculated.", "The remaining notes are on the crystal's structure and ground state.", "The gap in r²SCAN+rVV10 is typically 20 to 30% too narrow, by our tests."], "structure": {"cell": {"a": 4.334, "c": 10.627}, "sites": [["Sr", "2d", "1/3", "2/3", 0.328], ["Ca", "1a", 0, 0, 0], ["Se", "1b", 0, 0, 0.5], ["Se", "2d", "1/3", "2/3", 0.8446]], "relaxed_in": "r²SCAN+rVV10", "starting_structure": "a calculated one from the Open Quantum Materials Database"}, "values": {"net_doping_per_cm3": [1e+18, 1e+19, 1e+20, 1e+21], "seebeck_coefficient_microvolt_per_K": {"300 K": [489, 294, 121, 33], "600 K": [582, 385, 197, 64], "900 K": [640, 442, 250, 98]}, "seebeck_coefficient_with_scattering_by_density_of_states_microvolt_per_K": {"300 K": [429, 239, 80, 6], "600 K": [522, 326, 142, 15], "900 K": [575, 377, 186, 33]}, "seebeck_coefficient_by_axis_microvolt_per_K": {"a": {"300 K": [491, 295, 120, 35], "600 K": [583, 386, 198, 70], "900 K": [643, 445, 253, 105]}, "c": {"300 K": [485, 291, 121, 29], "600 K": [581, 384, 196, 52], "900 K": [635, 437, 244, null]}}, "conductivity_over_relaxation_time_1e18_per_ohm_m_s": {"300 K": [0.042, 0.42, 4.0, 29], "600 K": [0.038, 0.38, 3.7, 27], "900 K": [0.034, 0.34, 3.3, 25]}, "conductivity_over_relaxation_time_by_axis_1e18_per_ohm_m_s": {"a": {"300 K": [0.042, 0.42, 4.0, 28], "600 K": [0.038, 0.38, 3.7, 28], "900 K": [0.034, 0.34, 3.3, 26]}, "c": {"300 K": [0.043, 0.42, 4.0, 29], "600 K": [0.038, 0.38, 3.7, 26], "900 K": [0.034, 0.34, 3.2, 23]}}, "fermi_level_below_the_valence_band_top_eV": {"300 K": [-0.08, -0.01, 0.08, 0.31], "600 K": [-0.22, -0.1, 0.04, 0.29], "900 K": [-0.38, -0.2, -0.01, 0.27]}, "conductivity_mass_in_electron_masses": {"300 K": [0.67, 0.67, 0.71, 0.98], "600 K": [0.74, 0.74, 0.77, 1.0], "900 K": [0.83, 0.83, 0.86, 1.1]}, "seebeck_mass_in_electron_masses": {"300 K": [0.97, 0.97, 0.98, 1.1], "600 K": [1.0, 1.0, 1.0, 1.1], "900 K": [1.0, 1.0, 1.1, 1.2]}, "highest_power_factor_over_relaxation_time_1e10_W_per_m_K2_s": {"300 K": 5.9, "600 K": 15, "900 K": 26}, "doping_at_that_power_factor_per_cm3": {"300 K": 8e+19, "600 K": 2e+20, "900 K": 4e+20}, "seebeck_coefficient_at_that_power_factor_microvolt_per_K": {"300 K": 135, "600 K": 143, "900 K": 147}, "gap_of_these_bands_eV": 2.86}, "ground_state": {"method": "r²SCAN+rVV10", "program": "dft", "energy_above_hull_meV_per_atom": 9, "magnetic_order": "none"}, "notes_on_the_results": {"notes": ["The bands are r²SCAN's, corrected by a fit to HSE06's own levels at 41 k-points. Near the edges the fit misses a point that is left out of it by about 4 meV, on average.", "The bands have a gap of 2.86 eV, against a gap of 2.44 eV in r²SCAN with spin–orbit coupling.", "Within 0.3 eV of their top, the valence bands have maxima at Γ (one valley, shared by 2 bands).", "The sums count the calculated bands' states within 1.2 eV of the band edges, with BoltzTraP2's limit on the Fermi function's argument (fd._FD_XMAX) set to 60. For the second set, our script finds the mean squared velocity at each energy in bins of 0.005 meV, on up to eight randomly shifted k-meshes.", "BoltzTraP2 interpolated the bands from 490 k-points that symmetry leaves distinct, and misses further points near the edges by about 1 meV. The crystal's lattice planes lie up to 10.6 Å apart, so each k-point near a band edge was put on a line of 12 across the zone, at right angles to those planes. As a check, the sums were repeated with lines of half as many, and with a Fourier series that is smoother from one line to the next, each time with other random shifts. That changes the given tables of Seebeck coefficients and conductivities by 5% or less, with a coefficient's size taken as at least 86 μV/K and at most 500. Any that it changes by over 5%, or doesn't give, is null, as is an axis's coefficient wherever its conductivity is. So is any mass or power factor that rests on one, or itself changes by over 10%, or whose best doping isn't settled."]}, "run_times": {"this_property": ["r²SCAN single point, 2 runs (6 atoms): 5 s (81 k-points) and 7 s (243 k-points) on 4 vCPUs (AMD EPYC).", "r²SCAN single point with band energies, 2 runs (6 atoms, 81 k-points): 6 s (bands at 11 k-points) and 12 s (bands at 58 k-points) on 4 vCPUs (AMD EPYC).", "r²SCAN+SOC single point with band energies, 3 runs (6 atoms, 81 k-points): from 9 s (bands at 31 k-points) to 20 s (bands at 96 k-points) on 16 vCPUs (AMD EPYC), summing to 47 s.", "r²SCAN+SOC single point with band energies, 3 runs (6 atoms, 81 k-points): from 12 s (bands at 4 k-points) to 14 s (bands at 8 k-points) on 4 vCPUs (AMD EPYC), summing to 39 s.", "Gaussian-process model of a hybrid's correction to the bands, 3 runs: 2 s each on 4 vCPUs (AMD EPYC), summing to 6 s.", "HSE06+SOC single point with band energies, 2 runs (6 atoms, 36 k-points, light settings): 77 s (bands at 19 k-points) and 88 s (bands at 15 k-points) on 16 vCPUs (AMD EPYC).", "r²SCAN+SOC single point with band energies, 2 runs (6 atoms, 81 k-points, bands at 144 k-points): 36 to 37 s each on 16 vCPUs (Intel Xeon).", "BoltzTraP2, band interpolation and Boltzmann transport, 3 runs (6 atoms, 8 bands): from 19 s (397 irreducible k-points) to 24 s (490 irreducible k-points) on 4 vCPUs (AMD EPYC), summing to 66 s.", "BoltzTraP2, band interpolation and search for valleys (6 atoms, 8 bands, 208 irreducible k-points): 5 s on 4 vCPUs (AMD EPYC).", "Together these used 86 vCPU-minutes."]}}